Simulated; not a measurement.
{"property": "capture of carriers at a defect's level", "host": "α-quartz SiO₂", "formula": "SiO2", "space_group": "P3_221", "defect": "As on a site of Si next to As on a site of Si", "symbol": "As_Si–As_Si", "level": "(0/-1)", "method": "Every value is calculated by DFT, and not measured, in our plane-wave PAW DFT code. Each is under its method's name: the screened hybrid HSE06; DD-r²SCAN, which is r²SCAN with a share of 1/ε∞ = 0.417 of unscreened exact exchange; the middle-range hybrid HISS; or plain r²SCAN, whose gap is too narrow. The cell has 144 sites, on r²SCAN's lattice, with one mean-value k-point and smooth cutoffs centred on 510 eV (HSE06 and HISS) and 540 eV (DD-r²SCAN and r²SCAN). Each charge's start came from a search of many sites, shapes and spins in r²SCAN and HSE06, on an earlier build. HSE06 relaxed those starts. To find two states that a downhill path joins, one charge's structure is then given the other charge and relaxed. Each method relaxed both states at those spins, and followed each along the line through the minima, with closed shells kept unpolarised. Lower electronic states were searched for at both minima's structures, and not at the other points. The points take a looser SCF tolerance than the default, which moved a test's energy by under 0.2 meV. Where the carrier leaves its orbital on the defect, the difference of the two curves is extended as a straight line. Levels have Kumagai and Oba's correction (Phys. Rev. B 89, 195205), and count from that method's own band edges. The ions beyond the cell are added, as a second vibration that a point charge displaces, to the relaxation energies, Huang–Rhys factors, light, barriers and cross-sections. Cross-sections follow Alkauskas, Yan and Van de Walle (Phys. Rev. B 90, 075202), on each method's anharmonic curves. All take HSE06's electron–phonon coupling with the bands within 26 meV of the edge, uncorrected for the cell's charge, and a point charge's Sommerfeld factor at HSE06's harmonic mean mass. That analysis is by our own code. There is no spin–orbit coupling, dispersion term, vibrational entropy or narrowing of the gap by vibrations.", "lab_check": {"result": "This kind missed most of the marks that were set before it was compared with measurements. Only its levels passed. The figures are HSE06's, mostly for Si, Ge and GaN, and no gate oxide or silicon nitride was checked.", "levels": "Passed in HSE06 and DD-r²SCAN, and missed in the other two. 55 of 57 were found, and missed by 0.13 eV on average (10% of the gap), and by up to 0.67. DD-r²SCAN's missed by 0.13, HISS's by 0.18 and r²SCAN's by 0.28. Differences within a host missed by 0.14 eV, which is 90% of their mean size, though those over 0.2 eV had the right sign in 93% of pairs. The only three in oxides (Ga₂O₃ and ZnO) were all about 0.4 eV too shallow (34 to 71% of their depth). HSE06's gaps of GaN and AlN are 8% too narrow, and the other hybrids' 5 to 16% too wide. Oxides' gaps may be further off.", "relaxation_energies": "Missed. 20 were too large by 0.17 eV on average (53% of the measured mean), as an offset and not a factor, and the other hybrids' were larger still. In GaN about 0.07 eV of that comes from how the measured ones are defined. Changes within a host were good to 28%, and those over 0.1 eV had the right sign in 96% of pairs. Ten phonon energies were 37% too low, largely as they leave out the ions beyond the cell.", "light": "Missed. All 16 energies were too low, by 0.45 eV on average (17%; DD-r²SCAN's missed by 12% and HISS's by 11%) and by up to 1.3 in ZnO, though changes over 0.2 eV within a host all had the right sign. Ten widths in GaN were within 11% on average, but their order was unreliable.", "cross_sections": "Missed badly. 30 of 44 got a value. The 16 that release under three times their relaxation energy were off by a median factor of 10, and by up to 10⁵. The other 14 were off by a median factor of about 6,000, and by up to 10¹⁰ or more, nearly all too low, as were all 7 at attractive centres.", "barriers": "Missed. The cross-sections' own had a value for only 11, which missed by 0.02 eV on average, or as much as their size. Of the 16 classical barriers on the curves, 8 were under 0.1 eV, and the rest were 0.12 to 2.3 eV. So a high barrier or a small cross-section here doesn't show that the real capture is slow."}, "known_error": "A random sample, of 69 levels of 25 defects, was repeated in HSE06 in a cell about twice as large, at one k-point. In gaps over 2 eV the levels moved by 0.3% of the gap on average, the relaxation energies by 1.5% of their mean and the barriers by 5% of theirs. In narrower gaps those were 1.3%, 7% and 27%, the last mostly in a few cases. Cross-sections typically moved under twofold, but at worst by over 10⁵ (in Ge). By the later, fuller set of those repeats, about one in nine distances between the minima, and one in seven Huang–Rhys factors, moved by 10% or more. Searching 26 crossings in all coordinates changed their barriers by about 20% of their mean, and lowered 5 by over 0.1 eV. In a small cell, VASP's HSE06 repeated 172 sums of the two relaxation energies to 0.3% of their mean in the wider gaps, and to 0.5% in the narrower. In one more it ended in another electronic state, and was 55% higher. A barrier that rests on an extended curve is rough. Searching 61 defects again, with three times the random moves, found a lower state at 7 of their 183 stable charges (4%).", "definitions": "Q is the mass-weighted distance along the straight line from the higher charge's minimum (x = 0) to the lower's (x = 1). A charge's relaxation energy is its energy at the other's structure above its own minimum. Its phonon energy is from the cell's curvature along Q about that minimum, and its Huang–Rhys factor counts the phonons in its relaxation. A barrier on the curves is the least classical energy at which the two states meet, with the carrier at its band's edge. Tunnelling or a crossing off the line can make a real activation energy far lower, and a repulsive centre's field adds to it. Marcus's is (released − λ)²/4λ, for the mean relaxation energy λ, where the two are within twofold. A capture is inverted if it releases more than the final charge's relaxation energy. Light's energies are vertical ones, between the level and that band's edge. They're given where they lie in the gap and both charges keep the carrier on the defect, and don't show that it glows. A width is at half height, for a Gaussian. It takes one vibration along the line for all those in the cell, and so is narrower than they would give wherever soft and stiff ones both take part. A cross-section is for direct capture by many phonons alone, into one final structure, and is the coefficient over √(3kT/m), with the density-of-states mass. It leaves out capture through excited or hydrogen-like states, other vibrations, Auger capture and light, so a real one can be far larger. The carrier is taken to be in its band, though many oxides trap holes by themselves. A host's atom between the sites, with an empty site beside it, has sometimes just swung aside by about 1 Å, with its bonds whole. A small v is a vacancy.", "notes_with_values_in_HSE06_unless_they_name_another_method": ["Some of these results are doubtful; see the notes after them."], "band_gap_eV": {"HSE06": 7.82, "DD-r²SCAN": 10.58, "HISS": 8.97, "r²SCAN": 6.61}, "level_above_valence_band_eV": {"HSE06": 5.37, "DD-r²SCAN": 7.39, "HISS": 6.35, "r²SCAN": 4.32}, "distance_between_the_minima_u½Å": {"HSE06": 14.2, "DD-r²SCAN": 14.65, "HISS": 14.54, "r²SCAN": 14.31}, "longest_move_of_an_atom_Å": {"HSE06": 1.22, "DD-r²SCAN": 1.21, "HISS": 1.21, "r²SCAN": 1.21}, "part_of_each_relaxation_energy_from_ions_beyond_the_cell_eV": 0.33, "states": [{"charge": 0, "net_spin_μB": 0, "structure_in_HSE06": "One O lies between the sites, with 2 Si at 1.60 Å. One O lies between the sites, with 1 Si at 1.60 Å and 1 As at 1.78 Å. One As lies 0.39 Å from a 4-fold site of Si, with 3 O at 1.77 to 1.78 Å. One As lies on a 4-fold site of Si, with 4 O at 1.62 to 1.70 Å. A 2-fold site of O is empty, 1.01 Å from the O, 1.59 Å from the O and 3.23 Å from the As. A 2-fold site of O is empty, 3.37 Å from the O, 1.29 Å from the O and 1.23 Å from the As. The two empty sites are 2.62 Å apart.", "relaxation_energy_eV": {"HSE06": 2.86, "DD-r²SCAN": 3.39, "HISS": 3.26, "r²SCAN": 2.58}, "phonon_energy_meV": {"HSE06": 23, "DD-r²SCAN": 24, "HISS": 23, "r²SCAN": 23}, "Huang_Rhys_factor": {"HSE06": 110.0, "DD-r²SCAN": 130.0, "HISS": 130.0, "r²SCAN": 100.0}}, {"charge": -1, "net_spin_μB": 1, "structure_in_HSE06": "One O lies between the sites, with 1 Si at 1.71 Å and 1 As at 1.82 Å. One O lies between the sites, with 1 As at 1.71 Å, 1 Si at 1.84 Å and 1 O at 2.32 Å. One As lies 0.33 Å from a 4-fold site of Si, with 3 O at 1.77 to 1.78 Å. One As lies 0.87 Å from a 4-fold site of Si, with 4 O at 1.71 to 1.85 Å. A 2-fold site of O is empty, 1.24 Å from the O, 1.11 Å from the O and 3.86 Å from the As. A 2-fold site of O is empty, 3.65 Å from the O, 1.79 Å from the O and 1.31 Å from the As. The two empty sites are 2.62 Å apart.", "relaxation_energy_eV": {"HSE06": 2.84, "DD-r²SCAN": 3.25, "HISS": 3.15, "r²SCAN": 2.69}, "phonon_energy_meV": {"HSE06": 28, "DD-r²SCAN": 28, "HISS": 28, "r²SCAN": 27}, "Huang_Rhys_factor": {"HSE06": 94.0, "DD-r²SCAN": 110.0, "HISS": 100.0, "r²SCAN": 90.0}}], "electron_capture": {"reaction": "As_Si–As_Si(0) + e⁻ → As_Si–As_Si(-1)", "centre": "neutral", "energy_released_eV": {"HSE06": 2.45, "DD-r²SCAN": 3.19, "HISS": 2.62, "r²SCAN": 2.29}, "barrier_rests_on_an_extended_curve_in": "HSE06, DD-r²SCAN, HISS and r²SCAN", "barrier_on_the_curves_eV": {"DD-r²SCAN": "0.1 to 0.3, by where the extension begins"}, "Marcus's_barrier_eV": {"HSE06": 0.01, "DD-r²SCAN": 0.0, "HISS": 0.03, "r²SCAN": 0.01}, "absorbed_light_that_frees_the_carrier_eV": {"HSE06": 5.31, "DD-r²SCAN": 6.58, "HISS": 5.88, "r²SCAN": 4.86}, "direct_multiphonon_cross_section_at_300_K_cm²": {"HSE06": 2.2e-21, "HISS": 1.9e-23, "r²SCAN": 1e-21}, "its_range_among_the_hybrids_in_decades": 2.1, "in_HSE06": {"coupling_eV_per_u½Å": 0.026, "coupling_taken_at": "As_Si–As_Si(-1)", "Sommerfeld_factor_at_300_K": 1.0, "coefficient_at_300_K_cm³_per_s": 3.7e-14, "cross_section_cm²": {"150 K": "under 1e-24", "450 K": 5.6e-19}, "its_activation_energy_near_300_K_eV": 0.43}}, "hole_capture": {"reaction": "As_Si–As_Si(-1) + h⁺ → As_Si–As_Si(0)", "centre": "attractive", "energy_released_eV": {"HSE06": 5.37, "DD-r²SCAN": 7.39, "HISS": 6.35, "r²SCAN": 4.32}, "barrier_on_the_curves_eV": {"HSE06": "over 2.5", "DD-r²SCAN": "over 2.5", "HISS": "over 2.5"}, "Marcus's_barrier_eV": {"HSE06": 0.56, "DD-r²SCAN": 1.25, "HISS": 0.77, "r²SCAN": 0.27}, "emitted_light_eV": {"HSE06": 2.51, "DD-r²SCAN": 4.0, "HISS": 3.09, "r²SCAN": 1.74}, "its_width_at_0_K_eV": {"HSE06": 0.54, "DD-r²SCAN": 0.56, "HISS": 0.55, "r²SCAN": 0.52}, "doubts_on_the_cross_section": "In r²SCAN the curves cross close to the minimum at which the coupling was taken, where a coupling that is linear in the move vanishes, so the cross-section may be off tenfold or more, mostly by being too small. An attractive centre often captures much faster through its hydrogen-like states.", "direct_multiphonon_cross_section_at_300_K_cm²": {"HSE06": "under 1e-24", "DD-r²SCAN": "under 1e-24", "HISS": "under 1e-24", "r²SCAN": 6.1e-21}, "in_HSE06": {"coupling_eV_per_u½Å": 0.014, "coupling_taken_at": "As_Si–As_Si(-1)", "Sommerfeld_factor_at_300_K": 63.0}}, "agreement_between_methods": {"the_level_lies": {"in the gap's upper half": "HSE06, DD-r²SCAN, HISS and r²SCAN"}, "the_lower_barrier_on_the_curves_is": {"the electron's": "HSE06, HISS and r²SCAN"}, "the_electron's_capture_is": {"not inverted": "HSE06, DD-r²SCAN, HISS and r²SCAN"}, "the_hole's_capture_is": {"inverted": "HSE06, DD-r²SCAN, HISS and r²SCAN"}, "range_of_λ_among_the_hybrids_as_percent_of_its_mean": 15}, "atoms_in_HSE06": {"orbital_that_takes_the_carrier": "By Löwdin's projections at x = 0.5 and one k-point, which can make like atoms differ, it has 48% on As2 (mostly s), 14% on O4 (mostly p), 14% on O5 (mostly p) and 6% on O6 (mostly p), and 1% on the half of the atoms that is furthest from the defect.", "bonds_and_near_distances_that_change_most_Å_from_0_to_-1": ["Si3–O3 3.020 → 1.841", "O4–O5 2.73 → 3.65", "O4–As2 1.697 → 1.852", "O5–As2 1.701 → 1.824", "Si3–O9 1.605 → 1.727", "O3–As2 1.616 → 1.708", "O6–As2 1.704 → 1.778"], "columns": "atom | place at x = 0, in Å from the defect's middle | move to x = 1, in Å | moments at x = 0 and 1, in μB | Bader charges likewise", "nearest_atoms": ["O1 | -0.63 -0.29 -0.49 | 0.93 -0.16 0.71 | 0.00 0.00 | -1.49 -1.49", "As1 | 1.12 -0.03 -0.66 | 0.47 0.31 -0.09 | 0.00 0.00 | 1.96 2.00", "As2 | 4.05 -0.09 0.78 | 0.44 -0.46 0.41 | 0.00 0.41 | 2.96 2.30", "O2 | -2.87 0.43 0.35 | 0.73 -0.05 -0.61 | 0.00 0.00 | -1.67 -1.68", "Si1 | -1.47 -0.13 0.87 | 0.33 -0.02 0.01 | 0.00 0.00 | 3.34 3.34", "Si2 | -3.84 0.09 -0.88 | 0.26 0.05 -0.05 | 0.00 0.00 | 3.35 3.35", "O3 | 3.46 0.39 -0.65 | 0.98 -0.71 0.15 | 0.00 0.03 | -1.17 -1.36", "O4 | 3.47 -1.52 1.47 | -0.56 0.03 -0.10 | 0.00 0.20 | -1.44 -1.44", "O5 | 5.71 -0.32 0.50 | 0.50 0.32 0.45 | 0.00 0.19 | -1.43 -1.39", "O7 | 0.97 1.52 -1.51 | -0.32 0.05 -0.01 | 0.00 0.00 | -1.48 -1.50", "O8 | 1.23 -1.00 -2.15 | 0.20 0.10 0.06 | 0.00 0.00 | -1.48 -1.48", "Si3 | 6.46 0.17 -0.90 | -0.25 -0.07 0.15 | 0.00 0.01 | 3.34 3.33", "Si4 | 2.50 -2.13 2.66 | -0.27 -0.04 0.01 | 0.00 0.02 | 3.35 3.33", "O9 | 7.97 0.34 -0.39 | -0.05 -0.08 -0.18 | 0.00 0.02 | -1.67 -1.65"]}, "curves_in_HSE06": {"columns": "x | Q in u½Å | the cell's energy in eV above its own minimum, of As_Si–As_Si(0) | of As_Si–As_Si(-1). Brackets mark a point that the curve leaves out, as one charge's electrons are changing their state there or before it, and a dash one that wasn't obtained.", "points": ["-0.38 | -5.38 | 2.616 | (4.066)", "-0.29 | -4.09 | 1.419 | (3.215)", "-0.20 | -2.81 | 0.624 | (2.728)", "-0.11 | -1.63 | 0.194 | (2.523)", "0.00 | 0.00 | 0.000 | (2.507)", "0.10 | 1.42 | 0.115 | (2.641)", "0.20 | 2.84 | 0.394 | (2.785)", "0.30 | 4.26 | 0.745 | 2.797", "0.40 | 5.68 | 1.089 | 2.599", "0.50 | 7.10 | 1.374 | 2.210", "0.60 | 8.52 | 1.583 | 1.692", "0.70 | 9.94 | 1.735 | 1.117", "0.80 | 11.36 | 1.886 | 0.573", "0.90 | 12.78 | 2.118 | 0.163", "1.00 | 14.20 | 2.532 | 0.000", "1.10 | 15.55 | 3.203 | 0.185", "1.17 | 16.60 | 3.967 | 0.623", "1.25 | 17.71 | 5.056 | 1.421", "1.33 | 18.82 | 6.487 | 2.619"]}, "host_crystal": {"primitive_cell_Å": ["4.9192 0.0000 0.0000", "-2.4596 4.2602 0.0000", "0.0000 0.0000 5.4160"], "supercell_matrix": [[-2, 1, 0], [-2, -3, 0], [2, 1, 2]], "nearest_image_Å": 13, "means_over_directions_in_r²SCAN": {"optical_permittivity": 2.4, "static_permittivity": 4.5, "mean_longitudinal_optical_phonon_meV": 124}, "masses_of_one_band_and_valley_in_HSE06": {"electron": {"density_of_states": 0.49, "harmonic_mean": 0.49}, "hole": {"density_of_states": 4.2, "harmonic_mean": 3.0}}}, "notes_on_the_results": {"notes_with_values_in_HSE06_unless_they_name_another_method": ["This As_Si–As_Si(0) lies 0.09 eV above the lowest that was found at that charge, and so is metastable. The level between the two charges' lowest states is at 5.46 eV from the valence band's edge.", "As_Si–As_Si(-1) is never the lowest charge (a negative U), by at least 0.33 eV: 0 and -2 are equal at 5.13 eV from the valence band's edge.", "In HSE06 the relaxation energy of As_Si–As_Si(-1) is from a calculated point that the curves leave out, where the carrier has partly spread. The extended curve passes above it, at 3.73 eV, since the spreading lowers that point and the extension can overshoot, so the electron's barrier is rough.", "In HSE06, DD-r²SCAN and HISS the bound on the hole's barrier holds only on this straight line. Two parabolas with the mean relaxation energy would cross at under half that height, so a bent path may be far lower.", "In HSE06, DD-r²SCAN, HISS and r²SCAN a curve has a hump between the minima, so the straight line is a poor path, and its barriers, phonon energies and cross-sections may be far off.", "In DD-r²SCAN the relaxation energy of As_Si–As_Si(-1) is from a calculated point that the curves leave out, where the carrier has partly spread. The extended curve passes above it, at 3.74 eV, since the spreading lowers that point and the extension can overshoot.", "In HISS the relaxation energy of As_Si–As_Si(-1) is from a calculated point that the curves leave out, where the carrier has partly spread. The extended curve passes above it, at 4.23 eV, since the spreading lowers that point and the extension can overshoot, so the electron's barrier is rough.", "In r²SCAN the relaxation energy of As_Si–As_Si(-1) is from a calculated point that the curves leave out, where the carrier has partly spread. The extended curve passes above it, at 3.51 eV, since the spreading lowers that point and the extension can overshoot, so the electron's barrier is rough.", "A level that involves a strongly relaxed state can depend on the cell. "]}, "run_times": ["HSE06 relaxation and search for lower electronic states in our DFT code, 4 runs (144 atoms): 19 to 30 s each on one H100.", "HSE06 in our DFT code: both charges' relaxations, the points of both curves, and the searches for lower electronic states (144 atoms): 182 s on one H100.", "HSE06 relaxation of the perfect supercell, and band edges in the primitive cell, in our DFT code (144 atoms): 15 s on one H200.", "HSE06 electron–phonon couplings with the band edges in our DFT code (144 atoms): 77 s on one H100.", "DD-r²SCAN in our DFT code: both charges' relaxations, the points of both curves, and the searches for lower electronic states (144 atoms): 296 s on one H100.", "DD-r²SCAN relaxation of the perfect supercell, and band edges in the primitive cell, in our DFT code (144 atoms): 14 s on one H200.", "HISS in our DFT code: both charges' relaxations, the points of both curves, and the searches for lower electronic states (144 atoms): 223 s on one H100.", "HISS relaxation of the perfect supercell, and band edges in the primitive cell, in our DFT code (144 atoms): 24 s on one H200.", "r²SCAN in our DFT code: both charges' relaxations, the points of both curves, and the searches for lower electronic states (144 atoms): 736 s on 32 vCPUs (Intel Xeon 6975P-C).", "r²SCAN relaxation of the perfect supercell, and band edges in the primitive cell, in our DFT code (144 atoms): 10 s on 32 vCPUs (AMD EPYC)."]}